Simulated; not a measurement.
{"formula": "VMnNiPt", "space_group": "Pmmm", "property": "electric field gradients and quadrupole couplings", "method": {"name": "r²SCAN", "program": "our DFT code", "known_error": "These runs use our DFT code's usual PAW data, as the ground state did."}, "notes": ["The gradients are for atoms at rest. Vzz is the tensor's principal value of largest size. A coupling is the size of eQVzz/h, for the isotope's tabulated quadrupole moment Q (Stone, IAEA, INDC(NDS)-0833, 2021).", "Spin–orbit coupling is left out, which can move the gradients at and beside Pt. In our tests it moved some heavy elements' by next to nothing, and Bi's in Bi₂Se₃ by over half.", "We haven't compared a gradient at Pt with measurement, so the known error doesn't cover it.", "The gradients are those of the magnetic state, whose order, uneven filling of the orbitals or slight distortion can give a site a gradient or an asymmetry that the structure's symmetry forbids. Where it makes a site's atoms differ, the largest is given. An NQR line leaves out the hyperfine field of that order, which would split it.", "The remaining notes are on the crystal's structure and ground state.", "r²SCAN can give a metal moments that are too large, or that the real one lacks, and can choose the wrong order."], "caution": "Some of these results are doubtful; see the notes after them.", "structure": {"cell": {"a": 3.73, "b": 3.722, "c": 3.786}, "sites": [["V", "1a", 0, 0, 0], ["Mn", "1f", 0.5, 0.5, 0], ["Ni", "1d", 0.5, 0, 0.5], ["Pt", "1g", 0, 0.5, 0.5]], "relaxed_in": "r²SCAN", "starting_structure": "a calculated one from the Alexandria database"}, "values": {"sites": {"V": {"Vzz_1e21_V_per_m2": -1.09, "asymmetry": 0.24, "isotope": "51V", "quadrupole_coupling_size_MHz": 1.37, "highest_NQR_line_MHz": 0.291}, "Mn": {"Vzz_1e21_V_per_m2": 1.64, "asymmetry": 0.2, "isotope": "55Mn", "quadrupole_coupling_size_MHz": 13.1, "highest_NQR_line_MHz": 3.89}, "Ni": {"Vzz_1e21_V_per_m2": -0.73, "asymmetry": 0.95, "isotope": "61Ni", "quadrupole_coupling_size_MHz": 2.88, "highest_NQR_line_MHz": 1.64}, "Pt": {"Vzz_1e21_V_per_m2": -5.29, "asymmetry": 0.81, "Vzz_axis": "along a"}}}, "ground_state": {"method": "r²SCAN", "program": "our DFT code", "energy_above_hull_meV_per_atom": 3, "magnetic_order": "ferrimagnetic"}, "repeats": [{"of": "a calculation of field gradients", "report": ["Electric field gradients at Pt, by VASP in r²SCAN, for the crystal at rest. Vzz is the tensor's principal value of largest size, in 10²¹ V/m², and η its asymmetry. Every atom is held where it was in our DFT code's calculation of the field gradients.", "Pt: Vzz = ±4.70 and η = 0.98.", "Vzz at other sites: V −1.14, Mn +1.61, Ni +0.63 (with η = 0.85, so of unsure sign).", "Spin–orbit coupling is left out, which can move the gradients at and beside Pt.", "The number of sites follows from the structure, which the repeat holds, so it isn't checked.", "In our repeats of about 150 crystals, VASP's gradients of over 10²¹ V/m² at Os to Hg differed in size from those of our DFT code by a median 19%, and were the larger four times in five."]}], "notes_on_the_results": {"notes": ["By Löwdin's projections in our DFT code, Pt's d orbitals hold 9.00 electrons, and dxy + dx²−y² − (dxz + dyz)/2 − dz² is −0.04, with z along the axis of Vzz. These counts move charge from anions to cations, so they compare only between sites with like neighbours, and to about 0.03 electron. A positive imbalance makes Vzz more positive, but uneven p orbitals, which aren't counted, often outweigh it.", "The gradient at Pt is what is left of large parts that cancel.", "The gradient at Ni is less sure than the known error says. In our repeats of gradients over 0.3 × 10²¹ V/m² that passed our other checks, our DFT code's and VASP's sizes differed by over a quarter at 17 of 48 sites of Ni, against 4% of the sites of most other elements.", "At V, Mn and Ni, a coarser mesh of k-points may change the gradient by up to a quarter, or by 0.04 × 10²¹ V/m² where it is small.", "Where the asymmetry is near 1, Vzz's sign and axis say little."]}, "run_times": {"this_property": ["Our DFT code, r²SCAN single point with electric field gradients (4 atoms, 18,522 k-points, spin-polarised): 60 s on 16 vCPUs (Intel Xeon).", "Our DFT code, r²SCAN single point with electric field gradients on a coarser k-mesh as a check (4 atoms, 7,514 k-points, spin-polarised): 1.9 min on 16 vCPUs (Intel Xeon).", "Our DFT code, r²SCAN single point (4 atoms, 4,056 k-points, spin-polarised): 65 s on 16 vCPUs (AMD EPYC).", "Together these used 63 vCPU-minutes."]}}